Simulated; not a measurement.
{"formula": "K2LaAcS4", "space_group": "P2/m", "property": "band gap", "method": {"name": "HSE06, without phonons or spin–orbit coupling, but for the values that name the coupling", "program": "dft", "known_error": "In our tests on 150 semiconductors to which it gave 1 to 4 eV, HSE06 missed the measured gap by 0.3 eV on average, and was up to about 1 eV too narrow in ionic ones."}, "notes": ["The change that spin–orbit coupling makes to the gap is from HSE06 made self-consistent with it.", "In our tests on 16 gaps under 4 eV, HSE06 with the coupling was 0.2 eV narrower than measured on average, and it can be 1 eV narrower in an ionic crystal.", "Coordinates of k are in the reciprocal axes of the conventional cell."], "values": {"band_gap_eV": 3.58, "gap_type": "indirect, but nearly direct", "valence_top_at": "Γ", "conduction_bottom_at": "zone-boundary point k = (0.5, 0.5, −0.5)", "least_direct_gap_eV": 3.61, "least_direct_gap_at": "Γ", "band_gap_with_spin_orbit_eV": 3.51, "least_direct_gap_with_spin_orbit_eV": 3.53}, "structure": {"cell": {"a": 7.521, "b": 4.341, "c": 7.693, "beta": 109.01}, "sites": [["K", "1a", 0, 0, 0], ["K", "1e", 0.5, 0.5, 0], ["La", "1f", 0, 0.5, 0.5], ["Ac", "1g", 0.5, 0, 0.5], ["S", "2m", 0.2313, 0, 0.7131], ["S", "2n", 0.2542, 0.5, 0.2831]], "relaxed_in": "r²SCAN+rVV10", "starting_structure": "a calculated one from the Alexandria database"}, "ground_state": {"method": "r²SCAN+rVV10", "program": "dft", "energy_above_hull_meV_per_atom": 4, "band_gap_eV": 3.02, "band_gap_with_spin_orbit_eV": 2.96, "magnetic_order": "none"}, "run_times": {"this_property": ["HSE06 single point with band energies (8 atoms, 45 k-points, bands at 10 k-points): 11 s on 16 vCPUs (AMD EPYC).", "HSE06 single point (8 atoms, 16 k-points): 16 s on 16 vCPUs (Intel Xeon).", "HSE06+SOC single point (8 atoms, 16 k-points): 2.6 min on 16 vCPUs (AMD EPYC).", "Together these used 49 vCPU-minutes."]}}